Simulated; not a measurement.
{"property": "nucleation of a metal on a surface: a small cluster, flat against heaped", "metal": "W", "atoms": 2, "substrate": "bare monoclinic WO₃(001)", "series": ["W clusters on bare monoclinic WO₃(001), by the number of atoms", "Clusters of 2 atoms on bare monoclinic WO₃(001), by the metal", "Clusters of 2 W atoms, by the substrate"], "slab": "The slab was cut from the bulk crystal, with 4 layers of octahedra, of which the lowest 2 are held. Half of the outer W keep their upright O. Its back is bare and relaxed. Its cell has 128 atoms. The crystal's relaxed lattice is up to 2.5% from the measured one (Acta Cryst. B 25, 1420), and the slab's W planes lie 3 to 4% further apart than in that relaxed crystal. A metal can give electrons to this oxide's low empty band. Its energies would then depend more on the cell, the k-mesh and any self-trapping, which weren't tested here.", "method": "Plane-wave PAW DFT, with a dipole correction, a 2×2 k-mesh and 0.03 eV of Gaussian smearing, from which the energies are extrapolated to none. r²SCAN+rVV10 (cutoff 570 eV) chose the structures. PBEsol (510 eV) and rev-vdW-DF2 (510 eV) relaxed those again wherever they give a value, with no wider search. All are on r²SCAN+rVV10's lattice. HSE06+D3(BJ) (510 eV) gives single points on r²SCAN+rVV10's structures. In the DFT code each final energy had a search for lower electronic states with collinear spins, which doesn't try every magnetic order. There is no spin–orbit, zero-point or thermal term, and no vibrations were calculated. The free atom is in each method's lowest state, which needn't be the real atom's.", "search": "The learned potentials PET-MAD-S v1.6.0 and PET-OMat-S v1.0.0 (with D3) and a third one relaxed 406 random, grown and altered starts, some of them as deep as the lone adatom, and any that split or came within 4.3 Å of its periodic image was dropped. r²SCAN+rVV10 at 450 eV on a 1×1 k-mesh shifted off Γ began to relax 31 of their low structures, and went on with 9, of which 4 had the full settings. A potential also chose some of the relaxations' steps, but every structure here ends on DFT's own forces (at most 0.06 eV/Å, or 0.08 in the other relaxed methods). The reacted cluster was relaxed from a structure that another search had found.", "definitions": "A cluster is heaped if an atom sits on top of others, or stands over 1.2 Å above one and clearly further from the slab, so an upright one counts. Any other is called flat, and can be tilted, puckered or even three-dimensional. Either may be a saddle. One under which a bond of the slab has parted counts apart, as reacted. Reactions, alloying and defects weren't searched for. But for their difference, the energies are of the lower of flat and heaped, and a positive binding is a gain.", "known_errors": "This method missed our own marks against measurements. In r²SCAN+rVV10, dimers' binding on metals had a median error of 47% (0.09 eV; always guessing the measured median gives 34%), too strong in 6 of 14, with the right sign in 10 of 11 changes over 0.1 eV. Lone atoms' binding, nearly all on metals, had a median error of 26% (0.53 eV; always guessing the measured median gives 15%), too strong in 21 of 26, with the right sign in 48 of 62 changes over 0.1 eV. Whether the flat cluster of six is the lower gave the observed wetting in 50 of 59 pairs, and wrongly said 'wets' in 9 and 'does not wet' in 0, while guessing that metals alone are wetted gets 50. No nitride, silica or passivated face was among these. A search of twice the effort from another seed, on 25 random pairs of this sort, ended over 0.1 eV lower for 8 of 129 structures and as much higher for 1 (by at most 1.2 eV, or 11% of that one's binding against free atoms). It found 6 forms that the first hadn't, and missed 3. With a denser mesh (and a metal one layer thicker) or a wider sheet, the binding per atom of 12 clusters of four against free atoms moved by at most 0.09 eV (2%). Heaped less flat moved by at most 0.11 eV (10% of its mean size), but for one case whose new search missed the lowest heap, by 2.0 eV.", "doubts": ["Some of these results are doubtful; see the notes after them."], "note": "Its heaped form reaches 1.7 Å deeper than the flat one, into the surface or a hollow of it, and so isn't a mound on top.", "energies_eV": {"heaped less flat, for the whole cluster (positive if flat is lower)": {"r²SCAN+rVV10": -0.02, "PBEsol": 0.16, "rev-vdW-DF2": 0.06, "HSE06+D3(BJ)": -0.06}, "binding per atom, against lone adatoms": {"r²SCAN+rVV10": -0.64, "PBEsol": -0.48, "rev-vdW-DF2": -0.34, "HSE06+D3(BJ)": -0.48}, "binding of the last atom, against a lone adatom": {"r²SCAN+rVV10": -1.27, "PBEsol": -0.97, "rev-vdW-DF2": -0.68, "HSE06+D3(BJ)": -0.96}, "energy per atom over the bulk metal": {"r²SCAN+rVV10": 2.47, "PBEsol": 2.09, "rev-vdW-DF2": 2.21}, "binding per atom, against free atoms": {"r²SCAN+rVV10": 5.89, "PBEsol": 7.05, "rev-vdW-DF2": 6.52, "HSE06+D3(BJ)": 5.31}}, "agreement_on_the_sign": {"heaped less flat, for the whole cluster (positive if flat is lower)": "the methods disagree", "binding per atom, against lone adatoms": "all 4 methods agree"}, "reacted_over_the_lowest_intact_in_r²SCAN+rVV10_eV": -1.04, "structures_in_r²SCAN+rVV10": {"surface_cell_ang": [[10.42, 0.0], [-0.04, 10.42]], "flat": {"shape": "a line", "raised_atoms": 0, "distances_between_neighbours_ang": [2.42], "each_atom's_nearest_in_the_slab_ang": ["O 1.94, O 1.97, O 1.97", "O 1.87, O 2.04"], "heights_over_the_clean_slab's_highest_atom_but_H_ang": [-1.02, -0.69], "largest_move_of_a_slab_atom_but_H_ang": 0.71, "bader_charge_e": 2.82, "atoms'_Hirshfeld_moments_muB": [0.8, -0.1], "moment_of_the_cell_muB": 1.5, "work_function_eV": 5.06, "binding_within_the_cluster_lifted_off_and_frozen_eV": 3.14, "binding_of_that_frozen_cluster_to_the_slab_eV": 8.61, "distance_to_its_periodic_image_ang": 8.7, "atoms_from_its_middle_ang": ["W 0.77 0.92 -0.17", "W -0.77 -0.92 0.17"], "nearest_slab_atoms_ang": ["O 0.55 -2.11 0.77", "O 2.19 -0.26 -0.76", "O 0.70 2.78 0.48", "O -0.09 1.81 -1.70", "O -0.75 -0.84 -1.87", "O -2.76 -0.30 -0.53", "O 2.49 2.18 -1.25", "W 0.95 -1.91 -1.21", "W -1.78 0.94 -1.68", "W 1.08 3.63 -1.16", "O -2.62 -2.91 -1.29", "O -0.04 -3.41 -1.60", "W 3.77 0.80 -1.59"]}, "heaped": {"shape": "a line", "raised_atoms": 1, "distances_between_neighbours_ang": [2.26], "each_atom's_nearest_in_the_slab_ang": ["O 2.04, O 2.05, O 2.06, O 2.08", "O 1.92, O 1.96"], "heights_over_the_clean_slab's_highest_atom_but_H_ang": [-2.7, -0.52], "largest_move_of_a_slab_atom_but_H_ang": 0.78, "bader_charge_e": 2.6, "atoms'_Hirshfeld_moments_muB": [0.0, 0.0], "moment_of_the_cell_muB": 0.9, "work_function_eV": 5.19, "binding_within_the_cluster_lifted_off_and_frozen_eV": 3.58, "binding_of_that_frozen_cluster_to_the_slab_eV": 8.19, "distance_to_its_periodic_image_ang": 10.1, "atoms_from_its_middle_ang": ["W 0.30 -0.07 -1.09", "W -0.30 0.07 1.09"], "nearest_slab_atoms_ang": ["O 0.23 1.91 1.20", "O -0.02 -1.83 1.50", "O 1.77 1.34 -0.96", "O 1.91 -1.22 -0.55", "O -0.96 1.54 -1.32", "O -1.20 -1.50 -1.27", "W 0.27 -2.42 -0.27", "W -2.45 0.14 -0.81", "O 0.76 -2.66 -2.37", "W 0.37 2.84 -0.48", "W 3.30 0.10 -0.90", "O -0.65 -0.89 -4.03", "O -2.74 0.15 -2.54"]}, "reacted": {"shape": "a line", "distances_between_neighbours_ang": [2.72], "each_atom's_nearest_in_the_slab_ang": ["O 1.94, O 1.97, O 2.02, O 2.11", "O 1.84, O 1.89, O 1.89"], "heights_over_the_clean_slab's_highest_atom_but_H_ang": [-0.9, -0.25], "slab_bonds_parted": {"O–W": 2}, "largest_move_of_a_slab_atom_but_H_ang": 4.03, "bader_charge_e": 3.66, "atoms'_Hirshfeld_moments_muB": [0.0, 0.0], "moment_of_the_cell_muB": 0.0, "work_function_eV": 4.65, "distance_to_its_periodic_image_ang": 7.8, "atoms_from_its_middle_ang": ["W 1.32 -0.04 -0.32", "W -1.32 0.04 0.32"], "nearest_slab_atoms_ang": ["O 0.23 0.18 1.30", "O -2.23 -1.60 0.14", "O -2.29 1.64 0.02", "O 1.47 -1.96 -0.09", "O 1.36 1.10 -1.98", "O 2.02 1.88 0.17", "O 3.22 -0.78 -1.23", "W -0.46 0.20 -2.12", "O -2.08 -0.88 -2.23", "W 2.39 -2.60 -1.61", "O -1.18 1.85 -2.22", "W 2.36 2.76 -1.39", "O 3.99 1.65 -1.45"]}}, "states_in_HSE06+D3(BJ)": {"flat": {"moment_of_the_cell_muB": 1.5, "work_function_eV": 4.99}, "heaped": {"moment_of_the_cell_muB": 1.0, "work_function_eV": 5.11}, "clean slab": {"band_edges_from_the_vacuum_on_a_2x2_mesh_through_Gamma_eV": [-9.0, -6.79]}, "D3's_part_of_heaped_less_flat_which_can_jump_with_coordination_eV": -0.06}, "lone_adatom": {"binding_against_the_free_atom_eV": {"r²SCAN+rVV10": 6.52, "PBEsol": 7.53, "rev-vdW-DF2": 6.86, "HSE06+D3(BJ)": 5.79}, "in_r²SCAN+rVV10": {"each_atom's_nearest_in_the_slab_ang": ["O 1.94, O 1.95, O 1.96, O 2.02, O 2.02"], "heights_over_the_clean_slab's_highest_atom_but_H_ang": [-1.2], "largest_move_of_a_slab_atom_but_H_ang": 0.62, "bader_charge_e": 2.19, "atoms'_Hirshfeld_moments_muB": [0.8], "moment_of_the_cell_muB": 1.5, "work_function_eV": 5.35}}, "free_atom's_unpaired_electrons": {"r²SCAN+rVV10": 6.0, "PBEsol": 6.0, "rev-vdW-DF2": 6.0, "HSE06+D3(BJ)": 6.0}, "bulk_metal_cohesive_energy_eV": {"r²SCAN+rVV10": 8.35, "PBEsol": 9.14, "rev-vdW-DF2": 8.73}, "clean_slab_in_r²SCAN+rVV10": {"band_edges_from_the_vacuum_on_a_2x2_mesh_through_Gamma_eV": [-8.25, -6.91]}, "notes_on_the_results": {"doubts": ["Under the lone adatom, a slab atom over 4.5 Å away moved by 0.5 Å, so its energy may include a change of the surface itself.", "The lone adatom lies 1.2 Å below the slab's highest atom but H, and so in the surface or a hollow of it.", "An atom of the flat cluster lies 1.0 Å below the slab's highest atom but H, and so in the surface or a hollow of it.", "Under the heaped cluster, a slab atom over 4.5 Å away moved by 0.5 Å, so its energy may include a change of the surface itself.", "An atom of the heaped cluster lies 2.7 Å below the slab's highest atom but H, and so in the surface or a hollow of it.", "With 1 and 2 W a reacted structure lies lower in r²SCAN+rVV10, so the intact ones that the energies use are only metastable.", "The program questioned the state or energy of the lone adatom in HSE06+D3(BJ) (dispersion_reference_change), the flat cluster in HSE06+D3(BJ) (dispersion_reference_change), the heaped cluster in HSE06+D3(BJ) (dispersion_reference_change) and the clean slab in HSE06+D3(BJ) (dispersion_reference_change)."]}, "run_times": ["relaxations with a learned potential, and not DFT, 6 runs (129 to 130 atoms): 2 to 23 s each on one shared H100.", "search for a cluster's structures on the learned potential PET-MAD-S v1.6.0, 2 runs (129 to 130 atoms): 932 to 1,590 s each on 8 vCPUs (AMD EPYC, Intel Xeon).", "search for a cluster's structures on the learned potential PET-OMat-S v1.0.0, 2 runs (129 to 130 atoms): 761 to 940 s each on 8 vCPUs (AMD EPYC).", "r²SCAN+rVV10 points of a first look at a cluster, in the DFT code, 19 runs (129 to 130 atoms): 334 to 1,965 s each on 8 vCPUs (AMD EPYC, AMD EPYC 9755, Intel Xeon).", "r²SCAN+rVV10 points of a first look at a cluster (first steps chosen on PET-MAD-S v1.6.0, corrected to them), in the DFT code, 10 runs (129 to 130 atoms): 575 to 914 s each on 8 vCPUs (AMD EPYC, AMD EPYC 9755, Intel Xeon).", "r²SCAN+rVV10 points of a first look at a cluster (first steps chosen on PET-OMat-S v1.0.0, corrected to them), in the DFT code, 8 runs (129 to 130 atoms): 433 to 1,534 s each on 8 vCPUs (AMD EPYC, AMD EPYC 9755, Intel Xeon).", "r²SCAN+rVV10 points that relax a cluster, in the DFT code, 7 runs (129 to 130 atoms): 447 to 1,835 s each on 8 vCPUs (AMD EPYC, AMD EPYC 9755, Intel Xeon).", "r²SCAN+rVV10 points that relax a cluster (first steps chosen on PET-MAD-S v1.6.0, corrected to them), in the DFT code, 6 runs (129 to 130 atoms): 418 to 1,088 s each on 8 vCPUs (AMD EPYC, AMD EPYC 9755).", "r²SCAN+rVV10 points that relax a cluster (first steps chosen on PET-OMat-S v1.0.0, corrected to them), in the DFT code (130 atoms): 2,517 s on 8 vCPUs (Intel Xeon).", "r²SCAN+rVV10 points that relax a cluster, with the search for lower states, in the DFT code, 5 runs (129 to 130 atoms): 774 to 2,163 s each on 16 vCPUs (AMD EPYC, Intel Xeon).", "r²SCAN+rVV10 points that relax a cluster, with the search for lower states (first steps chosen on PET-MAD-S v1.6.0, corrected to them), in the DFT code, 3 runs (129 to 130 atoms): 1,400 to 4,734 s each on 16 vCPUs (AMD EPYC, Intel Xeon).", "search for a cluster's structures at the lone adatom's depth, on the learned potential PET-MAD-S v1.6.0, 2 runs (130 atoms): 391 to 392 s each on 16 vCPUs (AMD EPYC).", "search for a cluster's structures at the lone adatom's depth, on the learned potential PET-OMat-S v1.0.0, 2 runs (130 atoms): 183 to 377 s each on 16 vCPUs (AMD EPYC, Intel Xeon).", "r²SCAN+rVV10 points of a first look at a cluster (first steps chosen on PET-MAD-S v1.6.0, corrected to them), in the DFT code, 2 runs (130 atoms): 35 to 46 s each on one H100.", "r²SCAN+rVV10 points of a first look at a cluster (first steps chosen on PET-OMat-S v1.0.0, corrected to them), in the DFT code, 3 runs (130 atoms): 26 to 34 s each on one H100.", "PBEsol points that relax a cluster, with the search for lower states, in the DFT code, 3 runs (129 to 130 atoms): 1,681 to 3,373 s each on 16 vCPUs (Intel Xeon).", "rev-vdW-DF2 points that relax a cluster, with the search for lower states, in the DFT code, 3 runs (129 to 130 atoms): 1,319 to 2,084 s each on 16 vCPUs (AMD EPYC, Intel Xeon).", "HSE06+D3(BJ) single point of a cluster on its slab, with the search for lower states, in the DFT code, 2 runs (130 atoms): 70 to 221 s each on one H100.", "r²SCAN+rVV10 single points of a cluster lifted off its slab, with the search for lower states, in the DFT code, 2 runs (2 atoms): 357 to 445 s each on 8 vCPUs (Intel Xeon).", "PBEsol points that relax a cluster, with the search for lower states (first steps chosen on PET-MAD-S v1.6.0, corrected to them), in the DFT code (130 atoms): 1,215 s on 16 vCPUs (AMD EPYC).", "rev-vdW-DF2 points that relax a cluster, with the search for lower states (first steps chosen on PET-MAD-S v1.6.0, corrected to them), in the DFT code (130 atoms): 3,397 s on 16 vCPUs (Intel Xeon).", "r²SCAN+rVV10 points that relax a cluster, with the search for lower states, in the DFT code (130 atoms): 79 s on one H100.", "r²SCAN+rVV10 relaxation of a clean slab (128 atoms): 417 s on 16 vCPUs (AMD EPYC).", "test of whether clusters break a slab's bonds, on the learned potential PET-MAD-S v1.6.0 (132 atoms): 427 s on 4 vCPUs (AMD EPYC).", "test of whether clusters break a slab's bonds, on the learned potential PET-OMat-S v1.0.0 (132 atoms): 344 s on 4 vCPUs (AMD EPYC).", "drawing of a cluster's random starts, 14 runs (129 to 134 atoms): 2 to 5 s each on 4 vCPUs (AMD EPYC, Intel Xeon).", "PBEsol relaxation of a clean slab, 2 runs (128 atoms): 97 to 376 s each on 16 vCPUs (AMD EPYC).", "rev-vdW-DF2 relaxation of a clean slab, 2 runs (128 atoms): 125 to 245 s each on 16 vCPUs (AMD EPYC, Intel Xeon 6975P-C).", "HSE06+D3(BJ) single point of a cluster on its slab, with the search for lower states, in the DFT code (129 atoms): 1,299 s on 32 vCPUs (AMD EPYC).", "r²SCAN+rVV10 single point of a clean slab, with the search for lower states, in the DFT code (128 atoms): 325 s on 16 vCPUs (Intel Xeon).", "r²SCAN+rVV10 states of a free atom in the DFT code (1 atoms): 43 s on 8 vCPUs (AMD EPYC).", "r²SCAN+rVV10 relaxation of a bulk metal in the DFT code (1 atoms): 11 s on 8 vCPUs (AMD EPYC).", "r²SCAN+rVV10 single point of a clean slab, for its band edges, in the DFT code (128 atoms): 28 s on 32 vCPUs (Intel Xeon).", "PBEsol single point of a clean slab, with the search for lower states, in the DFT code (128 atoms): 349 s on 16 vCPUs (Intel Xeon).", "PBEsol states of a free atom in the DFT code (1 atoms): 14 s on 8 vCPUs (AMD EPYC).", "PBEsol relaxation of a bulk metal in the DFT code (1 atoms): 8 s on 8 vCPUs (AMD EPYC).", "rev-vdW-DF2 single point of a clean slab, with the search for lower states, in the DFT code (128 atoms): 289 s on 16 vCPUs (AMD EPYC 9755).", "rev-vdW-DF2 states of a free atom in the DFT code (1 atoms): 27 s on 8 vCPUs (AMD EPYC).", "rev-vdW-DF2 relaxation of a bulk metal in the DFT code (1 atoms): 9 s on 8 vCPUs (AMD EPYC).", "HSE06+D3(BJ) single point of a clean slab, with the search for lower states, in the DFT code (128 atoms): 2,137 s on 32 vCPUs (Intel Xeon).", "HSE06+D3(BJ) states of a free atom in the DFT code (1 atoms): 36 s on 8 vCPUs (AMD EPYC).", "HSE06+D3(BJ) single point of a clean slab, for its band edges, in the DFT code (128 atoms): 59 s on 32 vCPUs (AMD EPYC)."]}